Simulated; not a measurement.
{"formula": "MgGeN2", "space_group": "Pna2_1", "property": "band gap", "method": {"name": "HSE06, without phonons or spin–orbit coupling, but for the values that name the coupling", "program": "dft"}, "values": {"band_gap_eV": 4.14, "gap_type": "direct", "valence_top_at": "Γ", "conduction_bottom_at": "Γ", "least_direct_gap_eV": 4.14, "band_gap_with_spin_orbit_eV": 4.14}, "measured": ["Measured on MgGeN2 (Pna21): band gap 4.28 eV (film, optical transmittance)."], "structure": {"cell": {"a": 5.498, "b": 6.606, "c": 5.171}, "sites": [["Mg", "4a", 0.0849, 0.1234, 0], ["Ge", "4a", 0.0736, 0.6258, 0.0078], ["N", "4a", 0.0598, 0.6066, 0.3673], ["N", "4a", 0.1006, 0.1439, 0.406]], "relaxed_in": "r²SCAN", "starting_structure": "a calculated one from the Materials Project"}, "ground_state": {"method": "r²SCAN", "program": "dft", "energy_above_hull_meV_per_atom": 0, "band_gap_eV": 3.35, "magnetic_order": "none"}, "notes_on_the_results": {"notes": ["Spin–orbit coupling doesn't change the gap in r²SCAN on this structure, and so is taken not to change HSE06's.", "The remaining notes are on the crystal's structure and ground state.", "An estimate puts this formula's other structure higher. It rests on a stored DFT result in the DFT code's r²SCAN+rVV10, shifted by a fit to the scale of the DFT code's r²SCAN. Only the shift depends on a structure that a learned potential relaxed."], "on_the_method": {"known_error": "In our tests on crystals other than halides to which it gave 4 to 6 eV, HSE06 missed 14 measured band gaps by 0.4 eV on average, nearly always too narrow, and 28 edges of absorption by as much, either way."}}, "run_times": {"this_property": ["HSE06 single point with band energies (16 atoms, 36 k-points, bands at 1 k-point): 42 s on 16 vCPUs (AMD EPYC).", "r²SCAN+SOC single point with band energies (16 atoms, 54 k-points, with a search for the band edges): 3.1 min on 16 vCPUs (Intel Xeon).", "Together these used 61 vCPU-minutes.", "Of these, the runs added for a study of the band edges with spin–orbit coupling used 50 vCPU-minutes."]}}